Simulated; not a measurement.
{"formula": "Y2ScInS6", "space_group": "R3", "property": "point defect", "of": {"defect": "Sc vacancy"}, "method": {"name": "DD-RSH-CAM supercell at one k-point, with the atoms held where r²SCAN left them after a search in PBEsol, and corrected for its size", "program": "VASP 6.6.1, with our DFT code for the band gap and the permittivities, and pydefect 0.10.1 for the correction"}, "notes": ["Charges from +3 to −3 were calculated, in a supercell of 50 atoms whose images lie 9.8 Å apart. There, at one mean-value k-point, away from Γ, VASP relaxed 44 defect structures with PBEsol, and then, with r²SCAN, the best at each charge that the defect held. A relaxation stops, often at its first step in the second functional, once it is predicted to gain under 4 meV more in the first or 8 meV in the second, and that gain is counted. One that runs out of steps may have up to 50 meV left. The size correction (after Kumagai and Oba) uses a static permittivity of 18 to 20 by axis.", "Only the nearest neighbours are listed, so longer bonds may be left out.", "The remaining notes are on the crystal's structure and ground state.", "The gap in r²SCAN is typically 20 to 30% too narrow, by our tests."], "caution": "Some of these results are doubtful; see the notes after them.", "values": {"host_band_gap_eV": 3.08, "stable_charges": null, "transition_levels": [{"charges": "+3/+1", "above_valence_band_eV": null, "below_conduction_band_eV": null}, {"charges": "+1/-1", "above_valence_band_eV": null, "below_conduction_band_eV": null}, {"charges": "-1/-3", "above_valence_band_eV": 1.67, "below_conduction_band_eV": 1.41}]}, "structure": {"cell": {"a": 6.731, "c": 17.961}, "sites": [["Y", "3a", 0, 0, 0], ["Y", "3a", 0, 0, 0.4954], ["Sc", "3a", 0, 0, 0.6978], ["In", "3a", 0, 0, 0.2024], ["S", "9b", 0.0415, 0.348, 0.7683], ["S", "9b", 0.0427, 0.684, 0.2684]], "relaxed_in": "r²SCAN", "starting_structure": "a calculated one from the Alexandria database"}, "ground_state": {"method": "r²SCAN", "program": "our DFT code", "energy_above_hull_meV_per_atom": 52, "magnetic_order": "none"}, "notes_on_the_results": {"notes": ["VASP then ran DD-RSH-CAM on seven of the defect's structures and on the perfect cell, with the atoms held. Those are the states that were stable in r²SCAN or might become so, and the hybrid hasn't tested any other charge. The valence-band top is the perfect cell's highest level, moved by r²SCAN's step from its k-point to the true top, and the gap of 3.1 eV is DD-RSH-CAM's by our DFT code. DD-RSH-CAM's share of exact exchange falls from 100% at short range to 15% at long range, which is the inverse of the crystal's electronic permittivity, and is half way between at 0.4 Å.", "As the Fermi level rises through the gap, the defect's charge seems to go from +3 to +1, then −1, then −3. (+3/+1) isn't settled, and came out 1.00 eV above the valence-band top and 2.08 eV below the conduction-band bottom. It takes more than one electron at once (negative U), and there the charge +2 lies 0.27 eV higher. (+1/−1) isn't settled: at a charge of 0, its hole might trap itself in so polar a crystal, and no distortion that would trap it was calculated. Whatever that state's energy, the charges +1 and −1 cross 1.33 eV above the valence-band top and 1.76 eV below the conduction-band bottom, so the acceptor level is at least that deep. The charge of +1 may not be stable at all, since the state at a charge of 0 may lie lower. (−1/−3) lies 1.67 eV above the valence-band top and 1.41 eV below the conduction-band bottom. It takes more than one electron at once (negative U), and there the charge −2 lies 0.54 eV higher.", "Counting from the valence-band top, the study from r²SCAN's energies, in HSE06's gap of 2.6 eV, has (+3/+1) at 0.65 eV; (+1/−1) unsettled at 1.03 eV; (−1/−3) at 1.34 eV. That puts (+3/+1) 1.99 eV and (−1/−3) 1.31 eV below HSE06's conduction-band bottom.", "At a charge of −3, its 6 nearest S (at first 2.55 to 2.65 Å away) move about 0.1 Å outwards. At a charge of −1, one S atom nearby moves 1.2 Å, and then has 1 S at 2.08 Å. At a charge of +1, one S atom nearby moves 2.4 Å, and then has 2 S at 2.10 Å. At a charge of +3, one S atom nearby moves 2.5 Å, into the empty site, and then has 2 S at 2.04 to 2.07 Å, while one other S atom moves 1.5 Å, and 4 atoms have between them formed 3 S–S bonds of 2.04 to 2.10 Å.", "At a charge of +2, DD-RSH-CAM leaves a force of 0.8 eV/Å, net of any in the perfect cell, on an atom of a localised state that misses being stable by 0.27 eV, so that state might gain up to some tenths of an eV by relaxing.", "At a charge of +3 at least one starting structure didn't settle, or rearranged the whole cell, and is left out. At a charge of −1 or above, the vacancy's holes can bond the anions around it in many ways. So further starting structures brought those anions together, or moved one towards the empty site. The most promising new structures, if any, were also relaxed in r²SCAN, and count where it finds them clearly lower. A still lower one isn't ruled out."], "on_the_method": {"known_error": "This sort of defect wasn't checked systematically, but donors' levels deeper than 0.1 eV were 0.4 eV from measured ones on average, and anion vacancies' 0.2 eV."}}, "run_times": {"this_property": ["Our DFT code, r²SCAN DFPT permittivity and Born charges with their ground state (10 atoms, 4×4×4 k-mesh, further k-points of its own for the field's response): 7 s on 16 vCPUs (AMD EPYC).", "Our DFT code, RPA@r²SCAN dielectric matrix at one q-point with its ground state (10 atoms, 4 k-points, 980 empty bands, 150 eV screening cutoff): 20 s on 16 vCPUs (Intel Xeon).", "Our DFT code, DD-RSH-CAM single point (10 atoms, 50 k-points): 65 s on 16 vCPUs (Intel Xeon).", "Our DFT code, DD-RSH-CAM's screened stand-in single point with band energies (10 atoms, 50 k-points, bands at 2 k-points): 53 s on 16 vCPUs (AMD EPYC).", "Our DFT code, r²SCAN single point (10 atoms, 50 k-points): 8 s on 4 vCPUs (Intel Xeon).", "Our DFT code, HSE06 single point with band energies (10 atoms, 50 k-points, bands at 2 k-points): 43 s on 16 vCPUs (AMD EPYC).", "Our DFT code, r²SCAN single point with band energies (10 atoms, 98 k-points, bands at 4 k-points): 13 s on 4 vCPUs (Intel Xeon).", "Our DFT code, r²SCAN DFPT Γ-point phonons, permittivity and Born charges with their ground state (10 atoms, 4×4×4 k-mesh, further k-points of its own for the field's response): 39 s on 16 vCPUs (Intel Xeon).", "pydefect, finite-size charge corrections, 64 runs: 1 to 4 s each on 4 vCPUs, summing to 2.2 min.", "Its runs, timed or not, include those on the perfect crystal, and the semilocal search for the defect's structures."]}}